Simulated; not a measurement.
{"formula": "Ca2MgPd4Ga3", "space_group": "P-4m2", "property": "Bader charges", "method": {"name": "r²SCAN, with Bader's analysis of the density", "program": "our DFT code", "known_error": "In our tests on over 100 crystals, our DFT code's and VASP's mean charges of an element differed by 0.01 e in the median, and by about 0.3 e at most, in perchlorates, where our DFT code's match a calculation with all the electrons."}, "notes": ["Sites are numbered by element in the order of the structure's list, and are given only where an element's atoms differ by 0.05 e or more.", "A Bader charge is not an oxidation state: in a salt it's usually smaller, and in an alloy it also counts how the atoms share the space.", "Our own script averages the atoms' charges, and gives any maximum of the density on a bond between two like atoms of a non-metal or metalloid to those atoms.", "Electrons between the atoms, as in an electride, count as an atom's unless the density has a maximum there."], "values": {"mean_charges_e": {"Ca": 1.43, "Mg": 1.52, "Pd": -1.12, "Ga": 0.03}, "charges_of_unlike_sites_e": {"Pd1": -0.68, "Pd2": -0.68, "Pd3": -1.56, "Ga1": -0.17, "Ga2": 0.13}, "mean_basin_volumes_Å3": {"Ca": 14.1, "Mg": 6.4, "Pd": 25.1, "Ga": 18.3}}, "structure": {"cell": {"a": 4.123, "c": 11.171}, "sites": [["Ca", "2g", 0, 0.5, 0.2541], ["Mg", "1a", 0, 0, 0], ["Pd", "1c", 0.5, 0.5, 0.5], ["Pd", "1d", 0, 0, 0.5], ["Pd", "2g", 0, 0.5, 0.8538], ["Ga", "1b", 0.5, 0.5, 0], ["Ga", "2g", 0, 0.5, 0.6297]], "relaxed_in": "r²SCAN", "starting_structure": "a calculated one from the Alexandria database"}, "ground_state": {"method": "r²SCAN", "program": "our DFT code", "energy_above_hull_meV_per_atom": 16, "magnetic_order": "none"}, "run_times": {"this_property": ["Our DFT code, r²SCAN single point with Bader charges (10 atoms, 432 k-points): 32 s on 4 vCPUs (AMD EPYC)."]}}